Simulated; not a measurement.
{"formula": "BaSrAuGe2Si", "space_group": "Fmmm", "property": "optical response and colour of a metal", "method": {"name": "r²SCAN", "program": "dft", "known_error": "In our tests on 21 metals, its reflectance near 633 nm missed the measured one by 4 percentage points in the median, but by 19 to 28 in copper, TiN and AuAl₂, and in an earlier test by 38 in VN."}, "notes": ["The spectrum is that of independent particles, without local fields or spin–orbit coupling. The free electrons' damping isn't calculated, but taken as 0.1 eV. The transitions between bands are smeared by 0.1 eV, and their lifetimes, which would smooth peaks and dips, are left out.", "A reflectance is a flat surface's at normal incidence, and the colour is that of its mirror reflection in daylight. They and ε are means over polarisations. The film is free-standing and has that mean ε, and the sunlight is AM1.5G. The sphere is far smaller than the wavelength, and a value for a range is a mean over photon energy. The dip is the lowest clear local minimum from 390 to 750 nm, and its place is only rough."], "caution": "Some of these results are doubtful; see the notes after them.", "values": {"unscreened_plasma_energy_of_free_electrons_eV": null, "polarisation_of_plasmon_and_onset": "none, as they are those of the mean ε", "lowest_plasmon_eV": null, "interband_onset_eV": null, "reflectance_percent": {"450 nm": 40, "550 nm": 45, "633 nm": 44, "650 nm": 43}, "permittivity_at_633_nm": {"ε1": 8.4, "ε2": 18}, "dip_in_reflectance": {"wavelength_nm": 420, "reflectance_percent": 39}, "interband_ε2": {"0.5 eV": 18, "0.75 eV": 39, "1 eV": 21, "1.25 eV": 15, "1.5 eV": 11, "2 eV": 18, "3 eV": 11, "5 eV": 7.6}, "colour_CIELAB": {"L*": 72, "a*": -2, "b*": 4, "C*": 5}, "sunlight_absorbed_by_an_opaque_piece_percent": 56, "daylight_through_a_10_nm_film_percent": 28, "width_of_hyperbolic_range_eV": 0.0, "absorption_of_a_small_sphere_in_water_um2_per_um3": {"400 to 700 nm": 12, "700 to 1350 nm": 6.5}, "mean_interband_ε2_from_800_to_2500_nm": 22}, "structure": {"cell": {"a": 8.616, "b": 9.656, "c": 14.977}, "sites": [["Ba", "8f", 0.25, 0.25, 0.25], ["Sr", "8h", 0, 0.2483, 0], ["Au", "8i", 0, 0, 0.3295], ["Ge", "16n", 0.2454, 0, 0.0823], ["Si", "8i", 0, 0, 0.1631]], "relaxed_in": "r²SCAN", "starting_structure": "a calculated one from the Open Quantum Materials Database"}, "ground_state": {"method": "r²SCAN", "program": "dft", "energy_above_hull_meV_per_atom": 31, "magnetic_order": "none"}, "notes_on_the_results": {"notes": ["In this method it is a semimetal, whose few free carriers depend on how the Fermi level is smeared. Their plasma energy comes out about 1.3 eV (1.5 along a, 1.1 along b and 1.1 along c), which is too rough to count as a value, and the plasmon gets none either.", "Up to 8 eV, the mean ε₂ of the transitions between bands has local peaks of 40 at 0.7 eV, 18 at 2.0 eV and 14 at 3.4 eV. It is already over 1 at 0.3 eV, the lowest energy that is looked at, so no onset is given.", "At 633 nm, by axis, ε is 9.0 + 26i along a, 7.0 + 3.6i along b and 9.2 + 26i along c. Depending on the polarisation, it reflects 54% along a, 24% along b and 54% along c, a contrast of 30 points.", "Between 0.5 and 5 eV, a small sphere of it in water absorbs with its most prominent peak at 1.40 eV, where its cross-section for each volume is 8.0 μm² per μm³ and ε is 2.2 + 6.4i for the polarisation that absorbs most. By 5 eV that cross-section has risen further, to 64. The sphere's plasmon needs ε₁ near −3.5 and a small ε₂.", "From 3.34 eV to 5.98 eV, ε₁ is negative for one polarisation and positive for another, and that is the widest of several such stretches. But to count as hyperbolic it has to be larger in size than ε₂ in both, and no such range is 0.05 eV wide. Within that stretch it comes nearest at 4.00 eV, where ε is −3.5 + 7.8i along a, 4.8 + 7.7i along b and −5.2 + 9.5i along c."]}, "run_times": {"this_property": ["r²SCAN single point with independent-particle optics (12 atoms, 180 k-points, 178 bands, k·p interpolation between the k-points): 2.1 min on 4 vCPUs (Intel Xeon)."]}}